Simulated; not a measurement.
{"material": "amorphous Ga₇Te₇₈Se₁₅", "nominal_atomic_percent": {"Ga": 7.0, "Se": 15.0, "Te": 78.0}, "how_its_cells_were_made": "A learned potential (a NEP) cooled 6 melts of about 100 atoms (starting temperature 1200 K) at 0.7 K/ps, under 0.3 GPa, and another, PET-MAD, annealed them. VASP, in r²SCAN+rVV10 without spin, then relaxed each glass's atoms and volume at 0 K. The melts were cooled under a load, which was chosen to bring six trial glasses near their measured densities. So fast a quench leaves more disorder than a real glass has, and the composition may really crystallise or unmix.", "cell": "Number 4 of 6. One cell's values scatter about the glass's.", "atoms_in_the_cell": {"Ga": 8, "Se": 15, "Te": 79}, "structure": {"method": "A learned potential's quench, last relaxed in r²SCAN+rVV10 by our DFT code.", "cubic_cell_side_angstrom": 15.236, "positions_angstrom": {"Ga": [[0.63, 2.8, 13.25], [11.16, 4.56, 0.39], [12.13, 2.5, 13.4], [5.76, 5.78, 14.04], [3.87, 8.66, 12.57], [13.61, 1.89, 10.06], [1.88, 3.42, 9.79], [14.73, 3.47, 0.94]], "Se": [[15.02, 0.01, 9.54], [5.82, 8.58, 11.08], [1.22, 4.49, 14.8], [4.26, 7.52, 14.63], [8.6, 7.77, 4.66], [4.5, 3.82, 13.28], [13.0, 2.86, 7.9], [15.08, 3.69, 11.1], [1.45, 3.73, 7.44], [14.1, 1.69, 14.56], [6.06, 7.3, 7.27], [3.01, 0.48, 6.14], [12.88, 4.51, 2.0], [11.74, 1.3, 11.42], [11.8, 4.91, 13.29]], "Te": [[3.63, 13.53, 0.87], [6.41, 3.86, 9.62], [14.77, 14.5, 2.99], [3.85, 5.13, 2.19], [10.1, 2.08, 15.18], [4.48, 2.09, 7.48], [10.39, 8.05, 10.32], [0.43, 12.2, 4.19], [3.8, 14.94, 3.37], [10.26, 9.8, 2.1], [7.47, 14.75, 5.83], [8.86, 13.66, 2.43], [12.46, 13.94, 5.91], [1.77, 11.73, 10.61], [15.2, 14.44, 11.95], [7.49, 6.3, 12.11], [3.4, 11.24, 12.91], [12.66, 11.01, 9.3], [3.22, 12.28, 4.8], [10.16, 5.69, 4.67], [12.41, 12.79, 11.81], [7.41, 10.37, 12.09], [6.38, 2.52, 12.11], [8.25, 15.05, 10.65], [6.78, 12.14, 3.51], [15.21, 7.4, 13.48], [4.04, 1.32, 0.9], [4.46, 7.6, 4.0], [3.25, 10.37, 8.62], [8.98, 3.91, 12.65], [11.99, 6.92, 8.34], [12.99, 7.88, 0.02], [7.2, 1.36, 7.9], [9.81, 5.46, 7.45], [14.06, 0.95, 5.15], [6.93, 4.7, 0.92], [9.52, 9.63, 6.15], [7.16, 4.22, 4.86], [0.54, 6.19, 7.43], [9.26, 6.19, 1.23], [6.64, 0.86, 0.07], [9.89, 11.01, 14.92], [8.96, 13.61, 12.98], [12.72, 10.41, 13.31], [6.46, 13.49, 14.24], [13.3, 9.75, 5.64], [3.75, 5.46, 10.36], [14.99, 12.09, 8.15], [10.86, 1.88, 4.27], [0.84, 2.48, 3.0], [3.81, 10.56, 1.04], [14.09, 8.92, 11.36], [12.56, 13.28, 14.77], [3.11, 13.16, 7.42], [0.72, 10.58, 14.72], [10.88, 12.14, 3.59], [2.34, 8.9, 3.01], [6.47, 10.06, 1.73], [7.04, 12.44, 7.68], [13.94, 7.69, 3.97], [10.5, 2.45, 7.68], [0.65, 9.69, 7.0], [9.87, 12.09, 8.41], [13.57, 5.57, 5.82], [5.12, 9.42, 6.14], [8.7, 8.5, 13.82], [3.29, 1.26, 10.23], [4.05, 5.78, 7.51], [6.11, 13.39, 10.1], [1.36, 5.15, 3.51], [1.96, 7.6, 11.02], [11.16, 14.77, 8.18], [4.48, 3.68, 4.54], [8.52, 9.4, 8.78], [8.05, 1.77, 3.79], [0.13, 13.31, 15.11], [14.05, 9.92, 1.6], [2.27, 0.73, 12.83], [11.49, 0.52, 1.86]]}}, "density": {"method": "The volume that VASP's r²SCAN+rVV10 gave after the learned potential's quench.", "known_error": "It was about 4% under the measured density in 32 chalcogenide glasses and films.", "g_per_cm3": 5.55}, "thermal_conductivity": {"method": "Calculated by the harmonic theory of Allen and Feldman, in r²SCAN+rVV10 without spin, by our plane-wave PAW DFT code. That relaxed the cell's atoms again at its volume, to 0.003 eV/Å, and found its force constants by perturbation theory, at 420 eV and Γ. They were interpolated to 4×4×4 wavevectors. The long-ranged forces of the Born charges are left out in this cell, where the filled and empty levels at that k-point, which may be a defect's, lie within 0.5 eV, and the levels there are smeared by 0.05 eV. A mode's diffusivity sums its couplings to the others by the heat flux, and we gave that sum's delta function a Gaussian's standard deviation of 0.27 meV, which is four spacings of the lower half of the modes. The modes have Bose–Einstein statistics, and the structure is frozen at every temperature. Anharmonicity, the long free paths of sound waves, any electrons' heat and a film's interfaces are left out.", "known_error": "It usually reads low, and it failed its check on changes. For about 35 chalcogenide glasses and films at room temperature, it gave a median of about 0.75 of the measured value, and 0.6 to 1.15 for eight in ten. Most bulk selenides read about 0.7, as did Ge₂Sb₂Te₅, the best-measured film, while one laboratory's films and two Te-rich glasses mostly read high. It followed the changes among bulk Ge–Ga–Se glasses, but among like tellurides it did worse than assuming none. Other temperatures are unchecked, and many such glasses soften or crystallise below 600 K.", "at_300_k_w_per_m_k": 0.136, "along_x_y_and_z_at_300_k_w_per_m_k": [0.134, 0.14, 0.134], "by_temperature_w_per_m_k": {"100 K": 0.129, "150 K": 0.133, "200 K": 0.135, "250 K": 0.135, "300 K": 0.136, "400 K": 0.136, "500 K": 0.137, "600 K": 0.137}}, "run_times": ["r²SCAN+rVV10 relaxation, perturbation theory and Allen–Feldman sums in our DFT code (102 atoms): 4,741 s on 16 vCPUs (AMD EPYC)."]}